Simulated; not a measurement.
{"formula": "Mn3TiO8", "space_group": "R-3m", "property": "effective masses", "method": {"name": "r²SCAN+U+rVV10 without spin–orbit coupling or phonons, as the bare bands' conductivity masses, averaged over each edge's carriers at 300 K", "program": "The DFT code and BoltzTraP2 26.3.1"}, "notes": ["A carrier's mass is the harmonic mean over directions.", "The distance to the next band is the least at one k-point, among the states within 0.1 eV of the edge.", "The moments are held in their order, which a real crystal may have lost at 300 K. Another order, even of nearly the same energy, can halve or double a heavy mass.", "Values are capped at 50 mₑ. A heavier mass is only rough, and the interpolation's noise can make it far too light.", "These masses can depend strongly on the U, and with the same U two codes differed by a quarter in one of our tests. Real carriers in such a crystal may hop as small polarons, which are left out.", "The remaining notes are on the crystal's structure and ground state.", "In our tests on oxides, the gap in r²SCAN with a U missed measured ones by 0.5 eV on average, and was about as often too wide as too narrow.", "r²SCAN+U+rVV10 can choose the wrong magnetic order, or give one to a crystal that really has none."], "caution": "Some of these results are doubtful; see the notes after them.", "structure": {"cell": {"a": 5.793, "c": 13.223}, "sites": [["Mn", "9d", 0.5, 0, 0.5], ["Ti", "3b", 0, 0, 0.5], ["O", "6c", 0, 0, 0.2382], ["O", "18h", 0.1626, 0.8374, 0.0952]], "relaxed_in": "r²SCAN+U+rVV10 (U = 1.7 eV on Mn and 1.4 eV on Ti)", "starting_structure": "a calculated one from the Alexandria database"}, "values": {"electron_mass_mₑ": 1.7, "electron_masses_by_direction_mₑ": {"in the ab plane": 1.1, "along c": "over 50"}, "electron_density_of_states_mass_mₑ": 6.5, "effective_density_of_conduction_states_at_300_K_per_cm3": 4.2e+20, "distance_to_the_next_conduction_band_of_its_spin_eV": 0.27, "hole_mass_mₑ": 3.5, "hole_masses_by_direction_mₑ": {"in the ab plane": 3.1, "along c": 4.6}, "hole_density_of_states_mass_mₑ": 11, "effective_density_of_valence_states_at_300_K_per_cm3": 9.3e+20, "distance_to_the_next_valence_band_of_its_spin_eV": 0.06}, "ground_state": {"method": "r²SCAN+U+rVV10", "program": "dft", "energy_above_hull_meV_per_atom": 122, "magnetic_order": "antiferromagnetic"}, "notes_on_the_results": {"notes": ["Electrons: 1.12 mₑ in the ab plane and 2000 along c, with a harmonic mean of 1.68. Their density-of-states mass, with all bands and valleys, is 6.54 mₑ. At the edge's own wavevector, the next band of its spin lies 0.35 eV higher. Among the states within 0.1 eV of the edge, that vertical distance falls to about 0.27 eV.", "The magnetic cell is twice as large as the crystal's primitive cell. That folds the bands, so the next band can be the same one, brought from another wavevector.", "The remaining notes are on the crystal's structure and ground state.", "Another structure of this formula, one from the Materials Project in space group P6_3mc, lies 62 meV per atom below the crystal."], "on_the_method": {"known_error": "We have no test on magnets or on bands as narrow as its holes', whose masses depend strongly on the functional and the U, and whose real carriers often hop as small polarons."}}, "run_times": {"this_property": ["r²SCAN+U+rVV10 single point with band energies, 7 runs (24 atoms, 200 k-points, spin-polarised): from 7 s (bands at 1 k-point) to 82 s (bands at 320 k-points) on 16 vCPUs (AMD EPYC), summing to 4.8 min.", "BoltzTraP2, band interpolation and Boltzmann transport (24 atoms, 16 bands, 476 irreducible k-points): 16 s on 4 vCPUs (Intel Xeon).", "Together these used 77 vCPU-minutes."]}}